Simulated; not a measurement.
{"formula": "Cs2ZnSn3Se8", "space_group": "P2_12_12_1", "property": "the band gap in the modified Becke–Johnson potential, a semilocal stand-in for a hybrid", "method": {"name": "the mBJ potential, starting from the crystal as relaxed in r²SCAN+rVV10", "program": "VASP 6.6.1", "run_in": "mBJ", "in_general": "Tran and Blaha's potential (2009) is made for gaps. It is self-consistent on the ground state's structure and magnetic order, without spin–orbit coupling. In our tests against measured gaps, it erred by 0.2 eV without bias for 29 common s–p semiconductors, where r²SCAN was 0.55 too low. mBJ averaged 0.7 too low for wide-gap insulators, 0.4 for empty d shells and 1.3 for copper(I). Open d shells can be far off. VASP gives the potential and its levels, and our own scripts find the band edges.", "caveats": ["The authors of mBJ fitted its two parameters to the measured band gaps of 23 solids, and this crystal may have been among them."]}, "structure": {"cell": {"a": 7.833, "b": 12.569, "c": 18.417}, "sites": [["Cs", "4a", 0.2215, 0.1821, 0.1565], ["Cs", "4a", 0.2492, 0.1228, 0.5523], ["Zn", "4a", 0.0129, 1.0004, 0.3454], ["Sn", "4a", 0.002, 0.4875, 0.651], ["Sn", "4a", 0.224, 0.429, 0.9853], ["Sn", "4a", 0.2419, 0.4444, 0.3201], ["Se", "4a", 0.0085, 0.121, 0.9564], ["Se", "4a", 0.012, 0.1213, 0.7421], ["Se", "4a", 0.0341, 0.8904, 0.2342], ["Se", "4a", 0.0405, 0.8777, 0.4496], ["Se", "4a", 0.232, 0.622, 0.1564], ["Se", "4a", 0.2292, 0.3577, 0.8545], ["Se", "4a", 0.2397, 0.6273, 0.9516], ["Se", "4a", 0.2469, 0.1319, 0.3507]], "relaxed_in": "r²SCAN+rVV10", "starting_structure": "a measured one from the Crystallography Open Database"}, "values": {"band_gap_in_mBJ_in_eV": 1.86, "excess_of_the_least_direct_gap_over_the_band_gap_in_mBJ_in_eV": 0}, "notes_on_the_results": {"notes": ["Band gap in mBJ, by VASP, on the structure that r²SCAN+rVV10 gave: 1.86 eV, direct, at Γ.", "The potential's strength c, which follows from the cell's mean of |∇ρ|/ρ, is 1.27. Becke and Johnson's own potential has c = 1.", "Band gap in r²SCAN+rVV10 itself, by our DFT code in the ground state: 1.51 eV, direct, at Γ."]}, "run_times": {"this_calculation": ["VASP, mBJ ground state and band-edge search (56 atoms, 6 k-points): 46 min on 60 vCPUs (Intel Xeon)."]}}